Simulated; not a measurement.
{"formula": "SrMgAg2Al2", "space_group": "P-3m1", "property": "plasma frequency and Fermi velocity", "method": {"name": "r²SCAN", "program": "The DFT code and BoltzTraP2 26.3.1", "known_error": "In our tests on 28 metals, its plasma frequencies missed the measured ones by 13% in the median and were mostly too high, most of all in the magnets Fe and FeSn, at 1.7 and 2.6 times the measured."}, "notes": ["BoltzTraP2 interpolated the bands from 202 irreducible k-points. The sums over the Fermi surface are at 300 K, without spin–orbit coupling. The plasma frequency is Drude's, unscreened. All electrons are taken to have one mean free path λ, which isn't calculated. Correlations that make electrons heavier are left out."], "structure": {"cell": {"a": 4.534, "c": 7.574}, "sites": [["Sr", "1a", 0, 0, 0], ["Mg", "1b", 0, 0, 0.5], ["Ag", "2d", "1/3", "2/3", 0.3199], ["Al", "2d", "1/3", "2/3", 0.6896]], "relaxed_in": "r²SCAN", "starting_structure": "a calculated one from the Alexandria database"}, "values": {"plasma_frequency_eV": 5.39, "rms_fermi_velocity_1e5_m_per_s": 8.11, "resistivity_times_mean_free_path_1e-16_ohm_m2": 14.9, "lowest_plasma_frequency_eV": 2.14, "highest_plasma_frequency_eV": 6.42, "resistivity_times_mean_free_path_along_best_axis_1e-16_ohm_m2": 10.8, "resistivity_times_mean_free_path_along_worst_axis_1e-16_ohm_m2": 60.7}, "ground_state": {"method": "r²SCAN", "program": "dft", "energy_above_hull_meV_per_atom": 32, "magnetic_order": "none"}, "notes_on_the_results": {"notes": ["The plasma frequency is 6.42 eV in the ab plane and 2.14 along c, with a root mean square of 5.39. On their own k-mesh, these sums have 0.38 states per eV and atom at the Fermi level.", "The resistivity times λ is 10.8 × 10⁻¹⁶ Ω m² in the ab plane and 60.7 along c, with a harmonic mean of 14.9."]}, "run_times": {"this_property": ["r²SCAN single point with band energies, 2 runs (6 atoms, 450 k-points): 15 s (bands at 72 k-points) and 22 s (bands at 202 k-points) on 4 vCPUs (AMD EPYC).", "r²SCAN single point with band energies (6 atoms, 450 k-points, bands at 320 k-points): 11 s on 16 vCPUs (AMD EPYC).", "BoltzTraP2, band interpolation and Boltzmann transport, 2 runs (6 atoms, 5 bands): 10 s (72 irreducible k-points) and 11 s (202 irreducible k-points) on 4 vCPUs (AMD EPYC).", "Together these used 6.8 vCPU-minutes."]}}